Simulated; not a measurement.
{"formula": "Cu2HgGeTeS3", "space_group": "Cm", "property": "surface energy and band edges", "of": {"face": "(1 1 -1)", "terminations": ["half a plane of Hg, with S at 0.76 Å beneath it as cut", "half a plane of Hg, with S at 0.64 Å beneath it as cut"]}, "method": {"name": "r²SCAN on a slab, with HSE06 for the band edges that are marked so", "program": "dft", "known_error": "We haven't tested such a face's values against measurement."}, "notes": ["The cut leaves half of one plane on each side, and a face that ends in a whole plane can have very different values.", "The cut breaks 5.7 Cu–S (2.29 to 2.32 Å), 4.3 Hg–S (2.57 to 2.64 Å) and 1.4 Hg–Te (2.74 Å) bonds per nm², for the two new faces together.", "The slab's two sides differ, so its energy and stress are their means, and any pair of numbers is in the order of the terminations.", "The slab is bare and stoichiometric. A learned potential (PET-OMat) chose its cut and starting positions, from which r²SCAN relaxed it, with its middle held. A reconstruction may have been missed.", "The values leave out spin–orbit coupling.", "The remaining notes are on the crystal's structure and ground state.", "r²SCAN puts Cu's and Ag's filled d levels too high, so such a compound's gap is typically 0.6 to 1.1 eV too narrow, and can close."], "caution": "Some of these results are doubtful; see the notes after them.", "values": {"mean_surface_energy_J_per_m2": 0.39, "ionisation_energy_eV": null, "electron_affinity_eV": null, "mean_tensile_surface_stress_averaged_over_directions_N_per_m": -0.6, "outer_atoms_move_out_from_slab_middle_A": [{"Hg": -0.93}, {"Hg": -0.99}]}, "structure": {"cell": {"a": 8.054, "b": 8.013, "c": 6.686, "beta": 125.65}, "sites": [["Cu", "4b", 0, 0.223, 0], ["Hg", "2a", 0.4894, 0, 0.4715], ["Ge", "2a", 0.9614, 0, 0.4617], ["Te", "2a", 0.3535, 0, 0.764], ["S", "2a", 0.8818, 0, 0.7364], ["S", "4b", 0.3461, 0.2755, 0.2049]], "relaxed_in": "r²SCAN", "starting_structure": "a calculated one from the Open Quantum Materials Database", "slab": {"atoms": 80, "thickness_A": 25.0, "surface_cell": {"a": 6.75, "b": 10.61, "gamma": 101.7}}}, "ground_state": {"method": "r²SCAN", "program": "dft", "energy_above_hull_meV_per_atom": 73, "magnetic_order": "none"}, "notes_on_the_results": {"notes": ["Once relaxed, the slab seems to have an electric field inside, which tilts its levels from one face to the other. So its levels are unreliable, and aren't given as values.", "Relaxing moves Hg atoms by up to 1.1 Å, so the values are of a face that has rearranged, and may no longer end as it was cut.", "Another cut of this face, which the learned potential puts about as low or lower, wasn't calculated to the end or failed a check."]}, "run_times": {"this_property": ["The learned potential PET-OMat, first guess at the structure, which DFT may not use (8 atoms): 9 s on 4 vCPUs (AMD EPYC).", "The learned potential PET-OMat, screening and relaxations of candidate slabs, 4 runs (at most 128 atoms): from 58 s (1 face) to 4.6 min (13 faces) on 16 vCPUs, summing to 7.7 min.", "r²SCAN single point, 28 runs: from 19 s (16 atoms, 105 k-points) to 5.2 min (80 atoms, 48 k-points, cell with vacuum) on 16 vCPUs (AMD EPYC), summing to 36 min.", "r²SCAN single point, 4 runs (8 atoms): from 22 s (225 k-points) to 33 s (175 k-points) on 4 vCPUs (AMD EPYC), summing to 1.8 min.", "r²SCAN relaxation in a fixed cell, 4 runs (12 k-points, cell with vacuum): from 77 s (48 atoms, 6 steps) to 4.2 min (80 atoms, 7 steps) on 16 vCPUs (AMD EPYC), summing to 8.9 min.", "r²SCAN single point with band energies, 2 runs (15 k-points, bands at 17 k-points, cell with vacuum): 2.3 min (64 atoms) and 4.2 min (80 atoms) on 16 vCPUs (AMD EPYC).", "r²SCAN single point with band energies, 2 runs (8 atoms, bands at 1 k-point): 12 s (80 k-points) and 12 s (5×5×5 k-mesh) on 4 vCPUs (AMD EPYC).", "HSE06 single point with band energies, 2 runs (8 atoms, 80 k-points): 27 s (bands at 2 k-points) and 53 s (bands at 5 k-points) on 16 vCPUs (AMD EPYC).", "HSE06 single point (8 atoms, 80 k-points): 52 s on 16 vCPUs (AMD EPYC).", "HSE06 single point, 2 runs (48 atoms, 6 k-points, cell with vacuum): 2.9 to 3.0 min each on 16 vCPUs (AMD EPYC).", "Together these used 18 vCPU-hours.", "These runs were for 7 cuts of its faces together."]}}